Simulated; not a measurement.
{"formula": "GaP", "space_group": "F-43m", "property": "a dopant's or impurity's charge states, levels and formation energy", "of": {"defect": "Sr on Ga's site"}, "series": ["Guests on Ga's site in GaP (F-43m)", "Sr on Ga's site in different crystals"], "results": {"r²SCAN": {"method": {"name": "r²SCAN supercell at one k-point, searched from several starting structures in PBEsol, corrected for its size, and set against HSE06's band edges, with the energies of the states that are stable or nearly so from a larger supercell of 128 atoms", "program": "VASP 6.6.1 for the supercells and the alignment of the band edges, and our DFT code for the host's permittivities, gap in HSE06 and competing phases, with our own scripts for the search, the relaxations and the size correction", "known_error": "As it's run here, 23 levels of single acceptors were 0.20 eV from measured ones on average, or 48% of their mean depth, and mostly too deep. It gave no value for 1 more, which may be the harder ones. The tests of the method as it's run here weren't blind: the calculation, and our rules for which values count, were refined after results on those cases had been seen, though nothing was fitted to them. With earlier builds and no larger supercell, a blind test missed our pass mark on 15 acceptors, whose depths were 0.20 eV from measured ones on average (75% of the mean depth), and mostly too large. Formation energies were checked only for 8 interstitial 3d metals in Si, and were 0.43 eV (16%) from measured ones on average, and mostly too low.", "formation_energies": "They are VASP's, all lowered by 0.01 eV, which is our DFT code's difference from it on single points at a charge of −1, each with its own elements. That is because VASP's PAW files here are lighter."}, "values": {"host_band_gap_in_HSE06_eV": 2.26, "stable_charges": [1, 0, -1], "transition_levels": [{"charges": "+1/0", "above_valence_band_eV": 0.26, "below_conduction_band_eV": 2.0}, {"charges": "0/-1", "above_valence_band_eV": 0.81, "below_conduction_band_eV": 1.45}], "formation_energy_with_fermi_level_at_valence_band_top_eV": {"+1": 3.1, "0": 3.36, "-1": 4.16}, "formation_energy_with_fermi_level_in_mid_gap_eV": 3.03, "growth_for_these_energies": {"favours_the_defect": "most", "chemical_potentials_from_elements_at_0_K_eV": {"Sr": -2.21, "Ga": -0.73}, "in_equilibrium_with": ["solid Sr₃Ga₂P₄ from the Materials Project", "solid Sr₃P₄ from the Materials Project"]}, "unpaired_electrons": {"+1": 0, "0": 1, "-1": 0}}, "bader_charges": {"method": "Bader's partition of r²SCAN's density in our DFT code, on VASP's structures and spins, in units of e. They are usually much smaller than formal charges.", "by_the_cell's_charge": {"+1": {"guest": 1.42, "atom_that_it_replaces": 0.92, "nearest_neighbours": [{"element": "Ga", "count": 2, "mean_charge": 0.85, "in_the_perfect_crystal": 0.92}, {"element": "P", "count": 6, "mean_charge": -0.95, "in_the_perfect_crystal": -0.92}]}, "0": {"guest": 1.38, "atom_that_it_replaces": 0.92, "nearest_neighbours": [{"element": "P", "count": 4, "mean_charge": -1.01, "in_the_perfect_crystal": -0.92}]}, "−1": {"guest": 1.38, "atom_that_it_replaces": 0.92, "nearest_neighbours": [{"element": "Ga", "count": 1, "mean_charge": 0.83, "in_the_perfect_crystal": 0.92}, {"element": "P", "count": 4, "mean_charge": -1.07, "in_the_perfect_crystal": -0.92}]}}}, "second_code": {"method": "Our DFT code repeated the stable states in r²SCAN as single points on VASP's structures and spins, with its own PAW files and its own energies of the elements. It then searched each for a lower electronic state, with the spin free and the atoms held. The structures, the band edges, any change in a larger supercell and any hydrogen-like estimate are taken from the first calculation, so those aren't checked.", "levels_above_valence_band": {"(+1/0)": {"VASP_eV": 0.26, "dft_eV": 0.28, "difference_as_percent_of_the_gap": 0.9}, "(0/−1)": {"VASP_eV": 0.81, "dft_eV": 0.79, "difference_as_percent_of_the_gap": -0.8}}, "formation_energy_from_the_elements_in_mid_gap": {"VASP_eV": 1.56, "dft_eV": 1.55, "difference_as_percent": -1.0}, "search_by_charge": {"+1": "It found no state more than 0.05 eV lower.", "0": "It found no state more than 0.05 eV lower.", "−1": "It found no state more than 0.05 eV lower."}}, "g0w0": {"method": "Our DFT code ran G₀W₀ from r²SCAN, without spin–orbit coupling, on the host's own cell, with a k-mesh of 4×4×4, and on the defect's closed shells, with the supercell's 54 sites and one k-point. A closed shell's quasiparticle gives the level with the atoms held, and our own code corrects that for the cell's size, taking its charge as a point. VASP's energy of the relaxation that follows is added where an electron leaves, and subtracted where one arrives. A level that takes several electrons at once is the mean of its steps. These levels weren't converged in the cell's size or checked against measurements, and a d or f level can depend strongly on the functional from which G₀W₀ starts.", "host's_gap_eV": 2.4, "levels": {"(+1/0)": {"r²SCAN's_level_as_percent_of_HSE06's_gap": 11, "G₀W₀'s_level_above_its_valence_band_eV": 0.43, "as_percent_of_its_gap": 18, "steps": [{"from_charge": 1, "to_charge": 0, "G₀W₀'s_level_with_the_atoms_held_eV": 1.79, "r²SCAN's_relaxation_energy_in_the_first_supercell_eV": 0.84, "change_in_a_larger_supercell_eV": -0.52}]}, "(0/−1)": {"r²SCAN's_level_as_percent_of_HSE06's_gap": 36, "G₀W₀'s_level_above_its_valence_band_eV": 0.81, "as_percent_of_its_gap": 34, "steps": [{"from_charge": -1, "to_charge": 0, "G₀W₀'s_level_with_the_atoms_held_eV": 0.75, "r²SCAN's_relaxation_energy_in_the_first_supercell_eV": 0.34, "change_in_a_larger_supercell_eV": -0.28}]}}}}, "HSE06": {"method": {"name": "HSE06 supercell at one k-point, with the atoms relaxed from where r²SCAN left them after a search in PBEsol, and corrected for its size, with r²SCAN's changes of energy in a larger supercell of 128 atoms", "program": "Our DFT code, after the semilocal runs in VASP 6.6.1, with our own scripts for the search, the relaxations and the size correction", "known_error": "As it's run here, 22 levels of single acceptors were 0.12 eV from measured ones on average, or 29% of their mean depth. It gave no value for 2 more, which may be the harder ones. The tests of the method as it's run here weren't blind: the calculation, and our rules for which values count, were refined after results on those cases had been seen, though nothing was fitted to them."}, "values": {"host_band_gap_eV": 2.26, "stable_charges": [1, 0, -1], "transition_levels": [{"charges": "+1/0", "above_valence_band_eV": 0.35, "below_conduction_band_eV": 1.91}, {"charges": "0/-1", "above_valence_band_eV": 0.7, "below_conduction_band_eV": 1.56}], "capture_of_a_carrier": {"charge_before": 0, "captures": "electron", "zero_phonon_line_eV": 1.56, "relaxation_energy_eV": 0.27, "mean_phonon_energy_meV": 28, "huang_rhys_factor": null, "classical_barrier_to_nonradiative_capture_eV": 1.58, "emission_peak_if_radiative_eV": 1.3, "emission_width_at_300_K_eV": 0.29}}}, "DD-RSH-CAM": {"method": {"name": "DD-RSH-CAM supercell at one k-point, with the atoms relaxed from where r²SCAN left them after a search in PBEsol, and corrected for its size, with r²SCAN's changes of energy in a larger supercell of 128 atoms", "program": "Our DFT code, after the semilocal runs in VASP 6.6.1, with our own scripts for the search, the relaxations and the size correction", "known_error": "As it's run here, 20 levels of single acceptors were 0.53 eV from measured ones on average, or 122% of their mean depth, and mostly too deep. We count that as a miss. It gave no value for 4 more, which may be the harder ones. The tests of the method as it's run here weren't blind: the calculation, and our rules for which values count, were refined after results on those cases had been seen, though nothing was fitted to them."}, "values": {"host_band_gap_eV": 2.31, "stable_charges": [1, 0, -1], "transition_levels": [{"charges": "+1/0", "above_valence_band_eV": 0.47, "below_conduction_band_eV": 1.84}, {"charges": "0/-1", "above_valence_band_eV": 0.81, "below_conduction_band_eV": 1.5}], "capture_of_a_carrier": {"charge_before": 0, "captures": "electron", "zero_phonon_line_eV": 1.5, "relaxation_energy_eV": 0.27, "mean_phonon_energy_meV": 27, "huang_rhys_factor": null, "classical_barrier_to_nonradiative_capture_eV": 1.4, "emission_peak_if_radiative_eV": 1.23, "emission_width_at_300_K_eV": 0.29}}}}, "formation_energy_from_the_elements_in_mid_gap": {"about": "The guest comes from its element at 0 K, and any atom that it replaces returns to its own, so no compound limits their chemical potentials. The Fermi level is in the middle of HSE06's gap, and each method has its own lowest charge there. The elements have r²SCAN's structures and magnetic orders in each method, but for weak moments and moves worth under 0.05 eV, and any change that r²SCAN found in a larger supercell is added in each. Unless it's noted otherwise, the r²SCAN and rev-vdW-DF2 values are VASP's, shifted by our DFT code's difference from it on single points in r²SCAN. The HSE06 value comes from the same code and supercells as its levels, with no dispersion forces. The rev-vdW-DF2 value comes from single points in VASP on r²SCAN's structures and spins, at each charge within 0.5 eV of the lowest in r²SCAN. HSE06's and rev-vdW-DF2's formation energies haven't been checked against measurements.", "r²SCAN": {"program": "VASP, shifted towards our DFT code", "charge": -1, "energy_eV": 1.55}, "HSE06": {"program": "our DFT code", "charge": -1, "energy_eV": 1.74, "by_charge_with_fermi_level_at_valence_band_top_eV": {"+1": 1.82, "0": 2.17, "−1": 2.87}}, "rev-vdW-DF2": {"program": "VASP, shifted towards our DFT code", "charge": -1, "energy_eV": 1.27}, "agreement": {"on_the_sign": "they agree", "spread_eV": 0.47, "spread_as_percent_of_the_mean_size": 31}}, "explaining_quantities": {"about": "These are for the first supercell, and the charges that came out stable, except those whose energy is only an estimate. Each functional relaxes from the last one's structure, and stops once it's predicted to gain under 8 meV more (16 in r²SCAN, after its first step), so distances may be a few hundredths of an Å off its own minimum, or still the last one's. One k-point can split bonds that should be equal, by as much as 6% for a soft centre in a narrow gap, and so a splitting of that size doesn't show a real distortion. A guest's move off its site may be false too. Orbitals are Kohn–Sham ones at the supercell's one k-point, which misses the band edges, and count from that functional's own valence-band top with no correction for the cell's charge, so they aren't transition levels. The nearest atoms needn't all be bonded.", "host_band_edges_on_r²SCAN's_structure_with_the_mean_potentials_aligned": {"r²SCAN": {"valence_band_top_eV": 0.0, "conduction_band_bottom_eV": 1.85}, "HSE06": {"valence_band_top_eV": -0.25, "conduction_band_bottom_eV": 2.01}}, "host_static_permittivity_in_r²SCAN_principal_values": [11.4, 11.4, 11.4], "r²SCAN": {"moments_and_shares": "within VASP's atomic spheres", "nearest_atoms_of_the_replaced_atom_Å": {"P": [2.36, 2.36, 2.36, 2.36]}, "by_charge": {"+1": {"nearest_atoms_Å": {"P": [2.78, 2.88, 2.92, 2.92, 3.36, 3.37], "Ga": [3.32, 3.32, 3.43, 3.43]}, "guest_off_its_site_Å": 1.09, "largest_move_of_a_host_atom_Å": 1.16, "the_cell's_moment_μB": 0, "highest_filled_orbital": {"eV": -0.26, "percent_on_the_guest": 0}, "lowest_empty_orbital": {"eV": 1.44, "percent_on_the_guest": 8}}, "0": {"nearest_atoms_Å": {"P": [2.71, 2.72, 2.86, 2.87], "Ga": [3.38]}, "guest_off_its_site_Å": 0.91, "largest_move_of_a_host_atom_Å": 0.85, "the_cell's_moment_μB": 1, "moment_on_the_guest_μB": 0.05, "highest_filled_orbital": {"eV": 0.35, "percent_on_the_guest": 7}, "lowest_empty_orbital": {"eV": 0.96, "percent_on_the_guest": 9}}, "-1": {"nearest_atoms_Å": {"P": [2.73, 2.77, 2.8, 2.83], "Ga": [3.3, 3.39]}, "guest_off_its_site_Å": 0.81, "largest_move_of_a_host_atom_Å": 1.15, "the_cell's_moment_μB": 0, "highest_filled_orbital": {"eV": 0.45, "percent_on_the_guest": 8}, "lowest_empty_orbital": {"eV": 2.26, "percent_on_the_guest": 3}}}}, "HSE06": {"moments_and_shares": "Hirshfeld's and Voronoi's, in our DFT code", "nearest_atoms_of_the_replaced_atom_Å": {"P": [2.36, 2.36, 2.36, 2.36]}, "by_charge": {"+1": {"nearest_atoms_Å": {"P": [2.78, 2.87, 2.9, 2.91, 3.35, 3.35], "Ga": [3.32, 3.32, 3.43, 3.43]}, "guest_off_its_site_Å": 1.09, "largest_move_of_a_host_atom_Å": 1.16, "the_cell's_moment_μB": 0, "highest_filled_orbital": {"eV": -0.32, "percent_on_the_guest": 0}, "lowest_empty_orbital": {"eV": 1.96, "percent_on_the_guest": 6}}, "0": {"nearest_atoms_Å": {"P": [2.71, 2.72, 2.84, 2.86]}, "guest_off_its_site_Å": 0.9, "largest_move_of_a_host_atom_Å": 0.84, "the_cell's_moment_μB": 1, "moment_on_the_guest_μB": 0.07, "highest_filled_orbital": {"eV": 0.32, "percent_on_the_guest": 5}, "lowest_empty_orbital": {"eV": 1.32, "percent_on_the_guest": 6}}, "-1": {"nearest_atoms_Å": {"P": [2.72, 2.75, 2.77, 2.82], "Ga": [3.31, 3.4]}, "guest_off_its_site_Å": 0.8, "largest_move_of_a_host_atom_Å": 1.13, "the_cell's_moment_μB": 0, "highest_filled_orbital": {"eV": 0.4, "percent_on_the_guest": 6}, "lowest_empty_orbital": {"eV": 2.69, "percent_on_the_guest": 2}}}}, "DD-RSH-CAM": {"moments_and_shares": "Hirshfeld's and Voronoi's, in our DFT code", "nearest_atoms_of_the_replaced_atom_Å": {"P": [2.36, 2.36, 2.36, 2.36]}, "by_charge": {"+1": {"nearest_atoms_Å": {"P": [2.78, 2.86, 2.88, 2.88, 3.32, 3.32], "Ga": [3.32, 3.32, 3.42, 3.42]}, "guest_off_its_site_Å": 1.11, "largest_move_of_a_host_atom_Å": 1.15, "the_cell's_moment_μB": 0, "highest_filled_orbital": {"eV": -0.3, "percent_on_the_guest": 0}, "lowest_empty_orbital": {"eV": 2.08, "percent_on_the_guest": 6}}, "0": {"nearest_atoms_Å": {"P": [2.71, 2.72, 2.81, 2.83]}, "guest_off_its_site_Å": 0.93, "largest_move_of_a_host_atom_Å": 0.85, "the_cell's_moment_μB": 1, "moment_on_the_guest_μB": 0.07, "highest_filled_orbital": {"eV": 0.36, "percent_on_the_guest": 5}, "lowest_empty_orbital": {"eV": 1.49, "percent_on_the_guest": 6}}, "-1": {"nearest_atoms_Å": {"P": [2.7, 2.75, 2.75, 2.79], "Ga": [3.3]}, "guest_off_its_site_Å": 0.82, "largest_move_of_a_host_atom_Å": 1.15, "the_cell's_moment_μB": 0, "highest_filled_orbital": {"eV": 0.43, "percent_on_the_guest": 6}, "lowest_empty_orbital": {"eV": 2.75, "percent_on_the_guest": 2}}}}}, "structure": {"host": {"relaxed_in": "r²SCAN", "relaxed_by": "our DFT code", "cell": {"a": 5.452}, "sites": [["Ga", "4a", 0, 0, 0], ["P", "4c", 0.25, 0.25, 0.25]], "starting_structure": "a measured one from the Crystallography Open Database"}, "defect_in_r²SCAN": {"supercell_vectors_Å": [[-8.178, 0.0, 8.178], [0.0, 8.178, 8.178], [-8.178, 8.178, 0.0]], "the_16_nearest_atoms_from_the_guest_by_charge_Å": {"+1": [["P", 1.95, -0.38, -1.94], ["P", -1.99, -0.58, 1.99], ["P", 1.41, 2.29, 1.14], ["P", -1.14, 2.29, -1.4], ["Ga", 0.06, -1.72, 2.84], ["Ga", -2.84, -1.71, -0.06], ["P", -1.17, -2.81, -1.42], ["P", 1.43, -2.82, 1.17], ["Ga", 3.01, -1.62, -0.24], ["Ga", 0.25, -1.62, -3.01], ["Ga", -2.53, 1.12, -2.84], ["Ga", 2.84, 1.12, 2.54], ["Ga", -2.61, 1.56, 2.61], ["P", 1.49, -0.26, 3.97], ["P", -3.97, -0.25, -1.5], ["Ga", 0.14, -4.32, -0.13]], "0": [["P", 1.83, -0.72, -1.87], ["P", -1.85, -0.85, 1.8], ["P", 1.36, 2.2, 1.23], ["P", -1.26, 2.18, -1.38], ["Ga", 0.02, -1.9, 2.8], ["Ga", -2.83, -1.89, -0.06], ["Ga", 2.91, -1.86, -0.14], ["Ga", 0.09, -1.85, -2.95], ["P", 1.38, -3.1, 1.24], ["P", -1.28, -3.09, -1.43], ["Ga", 2.75, 0.96, 2.61], ["Ga", -2.64, 0.96, -2.78], ["Ga", -2.73, 1.07, 2.69], ["Ga", 2.86, 1.03, -2.9], ["P", 1.4, -0.44, 4.01], ["P", -4.05, -0.44, -1.45]], "-1": [["P", -1.92, -0.81, 1.76], ["P", 1.62, -1.36, -1.78], ["P", 1.0, 2.05, 1.62], ["P", -1.7, 1.98, -1.1], ["Ga", 2.44, -2.2, 0.25], ["Ga", -0.42, -2.17, -2.57], ["Ga", 2.38, 0.71, -2.52], ["Ga", -0.47, -2.07, 3.03], ["Ga", -3.19, -2.07, 0.31], ["Ga", 2.31, 0.71, 2.97], ["P", 0.93, -3.41, 1.62], ["P", -1.78, -3.4, -1.08], ["Ga", -3.1, 0.7, -2.44], ["P", 3.67, -0.71, 1.61], ["Ga", 2.3, 3.4, 0.3], ["Ga", -0.44, 3.36, -2.44]]}}}, "notes": {"on all the methods": ["Charges from +1 to −1 were calculated, in a supercell of 54 atoms whose images lie 11.6 Å apart. There, at one mean-value k-point, away from Γ, VASP relaxed 41 defect structures with PBEsol, and then, with r²SCAN, the best at each charge that the defect held. A relaxation stops, often at its first step in the second functional, once it is predicted to gain under 4 meV more in the first or 8 meV in the second (16 after its first step), and that gain is counted. One that runs out of steps may have up to 50 meV left. The size correction (after Kumagai and Oba) uses a static permittivity of 11.4. Of the structures in PBEsol, 28 began from random distortions, at charges of +1, 0 and −1. Where PBEsol left other forms near the best there, the lowest few were relaxed in r²SCAN too. Last, three in PBEsol began from the best structure of a nearby charge. That stage found no clearly lower state that is counted. Since the first supercell's size can decide between close structures, one more of them, at a charge of +1, was relaxed in r²SCAN in a larger one too. No clearly lower state came of that.", "This Sr has no valence electron left to give once the defect's charge is −1, so at +1 the further holes are on the host's atoms.", "At a charge of +1 the larger supercell changed the energy by far more than is usual, so the two cells may have relaxed to different structures, and the energies and levels there are less sure.", "Only the nearest neighbours are listed, so longer bonds may be left out.", "Every value leaves out spin–orbit coupling, which in r²SCAN narrows the host's gap by 0.03 eV (1%).", "The host was relaxed with its symmetry kept. On a coarser k-mesh that both codes took, VASP's gap with the supercell's PAW files differs from our DFT code's in HSE06 by +0.000 eV (+0.0%), and in DD-RSH-CAM by +0.011 eV (+0.5%).", "DD-RSH-CAM's share of exact exchange comes from the electronic permittivity in r²SCAN, and wasn't made self-consistent. Fitted to the screening in the random-phase approximation on r²SCAN's bands, its inverse range is 1.25 Å⁻¹.", "The search can still miss a lower structure. In 91 settled defects of a random sample, twelve further random starting structures at each charge that they held lowered the least energy at some Fermi level by over 0.1 eV in 11, in r²SCAN's first supercell. The median of those falls was 0.4 eV (17% of the gap), and the largest 1.9 eV. Counting unstable charges too, 27 of 424 states fell by over 0.1 eV. This record's values include no such further random structures.", "To scale any error here, 0.1 eV is 4.4% of this crystal's gap in HSE06. The tests and other runs of ours that the methods' notes cite mostly used earlier builds of the programs."], "on r²SCAN": ["Aligned by the mean electrostatic potential, HSE06's valence-band top lies 0.25 eV below r²SCAN's, and its conduction-band bottom 0.16 eV above r²SCAN's, whose gap is 1.85 eV with the supercell's settings. Unless it is said below, a deep level stays put while those edges move, so its depth changes by that edge's shift.", "With r²SCAN, VASP also relaxed the states that are stable or nearly so in a larger supercell, of 128 atoms whose images lie 15.4 Å apart, and corrected them likewise. That changed their energies by +0.65 eV at +1, +0.13 eV at 0 and −0.15 eV at −1. The results include those changes, while the structures are the first cell's. Any other charge takes the change of the nearest one that was repeated. Counting from the valence-band top, the first cell alone gave (+1/0) at 0.78 eV; (0/−1) at 1.08 eV. A still larger cell might move (+1/0), (0/−1) and the formation energy by up to as much again, either way.", "At a charge of −1, it has 4 P at 2.73 to 2.83 Å and 1 Ga at 3.30 Å, where Ga had 4 P at 2.36 Å, and lies 0.8 Å off the site, and one P atom has moved 1.2 Å away from the defect's site. At a charge of 0, with one unpaired electron and 54% of the atoms' spin on two P, it has 4 P at 2.71 to 2.87 Å, where Ga had 4 P at 2.36 Å, and lies 0.9 Å off the site, and 2 P atoms have moved 0.6 to 0.8 Å away from the defect's site. At a charge of +1, it has 6 P at 2.78 to 3.37 Å and 2 Ga at 3.32 Å, where Ga had 4 P at 2.36 Å, and lies 1.1 Å off the site, and one P atom has moved 1.2 Å away from the defect's site, and two P have formed a bond of 2.35 Å.", "That relaxation includes its change of −0.10 eV from the first supercell to the larger one in r²SCAN, since that cell changed the two charges' energies unequally. Of the first supercell's 0.33 eV, 0.04 eV is the correction for the cell's size, mostly for the ions' polarisation beyond it. The motion and its forces are only those within the cell. By the forces that set off that motion, the phonons' mean energy is 28 meV. That makes the band 0.19 eV wide at half its height in the cold, and 0.27 eV at 300 K. The two states' parabolas cross 1.7 eV up, which is the classical barrier to capture without light. Any error in HSE06's gap passes into these energies. Stiff modes rule the phonons' mean energy, and far softer ones the atoms' motion, so that Huang–Rhys factor can't be trusted. In our tests of an earlier version of this method in GaN, emission peaks were 0.15 to 0.9 eV too low, or 4 to 26% of its gap.", "These further numbers aren't settled. At a charge of 0 the search for a trapped hole found one that is bound by 1.08 eV, but only 23% of it lies on its leading atom. The distortion that traps the hole costs 0.30 eV, so that its light would peak at 0.87 eV.", "The supercell's shape and volume were held, and the strain around this Sr reaches its images, so the formation energies may be too high or too low.", "The chemical potentials rest on energies at 0 K in r²SCAN, by our DFT code, of the elements, the host and any competing phases, each relaxed within its symmetry and searched for lower magnetic states in small cells. Those phases were picked from lists of known and predicted crystals by earlier calculations and learned potentials' estimates, so one may have been missed. Unmeasured cells that seem to be only the host with a little of the guest weren't counted."], "on HSE06": ["Our DFT code then relaxed the perfect cell and three of the defect's structures in HSE06, on the same lattice. The perfect cell's atoms hardly moved. The valence-band top is the perfect cell's highest level, moved by HSE06's step from its k-point to the true top, and the gap of 2.3 eV is HSE06's by our DFT code.", "At each structure's end our DFT code searched for a lower electronic state, with the net spin free. The atoms were held in that search, so it can miss a state that is lower only once they have moved. For the states that count it found none more than 0.03 eV lower.", "With r²SCAN, VASP also relaxed the states that are stable or nearly so in a larger supercell, of 128 atoms whose images lie 15.4 Å apart, and corrected them likewise. That changed their energies by +0.65 eV at +1, +0.13 eV at 0 and −0.15 eV at −1. HSE06 wasn't run in that cell, and its energies at those charges are given the same changes. A still larger cell might move a level by up to as much again, either way. Any other charge takes the change of the nearest one that was repeated.", "As the Fermi level rises through the gap, the defect's charge goes from +1 to 0, then −1. (+1/0) lies 0.35 eV above the valence-band top and 1.91 eV below the conduction-band bottom. (0/−1) lies 0.70 eV above the valence-band top and 1.56 eV below the conduction-band bottom.", "Counting from the valence-band top, the study from r²SCAN's energies, in the same gap, has (+1/0) at 0.26 eV; (0/−1) at 0.81 eV.", "At a charge of −1, it has 4 P at 2.72 to 2.82 Å and 1 Ga at 3.31 Å, where Ga had 4 P at 2.36 Å, and lies 0.8 Å off the site, and one P atom has moved 1.1 Å away from the defect's site. At a charge of 0, with one unpaired electron and 64% of the atoms' spin on three P, it has 4 P at 2.71 to 2.86 Å, where Ga had 4 P at 2.36 Å, and lies 0.9 Å off the site, and 2 P atoms have moved 0.6 to 0.8 Å away from the defect's site. At a charge of +1, it has 6 P at 2.78 to 3.35 Å and 2 Ga at 3.32 Å, where Ga had 4 P at 2.36 Å, and lies 1.1 Å off the site, and one P atom has moved 1.2 Å away from the defect's site, and two P have formed a bond of 2.34 Å.", "The defect's own relaxation in HSE06 gained 0.01 eV at +1, 0.01 eV at 0 and 0.01 eV at −1.", "At a charge of 0 the defect can capture an electron from the conduction-band bottom, which frees 1.56 eV. The atoms then move, by 6.0 amu^½ Å in mass-weighted distance, and give 0.27 eV to phonons, so the emission peaks at 1.30 eV. That relaxation includes its change of −0.10 eV from the first supercell to the larger one in r²SCAN, since that cell changed the two charges' energies unequally. Of the first supercell's 0.37 eV, 0.04 eV is the correction for the cell's size, mostly for the ions' polarisation beyond it. The motion and its forces are only those within the cell. By the forces that set off that motion, the phonons' mean energy is 28 meV. That makes the band 0.20 eV wide at half its height in the cold, and 0.29 eV at 300 K. The two states' parabolas cross 1.6 eV up, which is the classical barrier to capture without light. Any error in HSE06's gap passes into these energies. Stiff modes rule the phonons' mean energy, and far softer ones the atoms' motion, so that Huang–Rhys factor can't be trusted. This hybrid's light, as it's calculated here, wasn't checked against measurement."], "on DD-RSH-CAM": ["Our DFT code then relaxed the perfect cell and three of the defect's structures in DD-RSH-CAM, on the same lattice. The perfect cell's atoms hardly moved. The valence-band top is the perfect cell's highest level, moved by DD-RSH-CAM's step from its k-point to the true top, and the gap of 2.3 eV is DD-RSH-CAM's by our DFT code. DD-RSH-CAM's share of exact exchange falls from 100% at short range to 11% at long range, which is the inverse of the crystal's electronic permittivity, and is half way between at 0.4 Å.", "At each structure's end our DFT code searched for a lower electronic state, with the net spin free. The atoms were held in that search, so it can miss a state that is lower only once they have moved. For the states that count it found none more than 0.03 eV lower.", "With r²SCAN, VASP also relaxed the states that are stable or nearly so in a larger supercell, of 128 atoms whose images lie 15.4 Å apart, and corrected them likewise. That changed their energies by +0.65 eV at +1, +0.13 eV at 0 and −0.15 eV at −1. DD-RSH-CAM wasn't run in that cell, and its energies at those charges are given the same changes. A still larger cell might move a level by up to as much again, either way. Any other charge takes the change of the nearest one that was repeated.", "As the Fermi level rises through the gap, the defect's charge goes from +1 to 0, then −1. (+1/0) lies 0.47 eV above the valence-band top and 1.84 eV below the conduction-band bottom. (0/−1) lies 0.81 eV above the valence-band top and 1.50 eV below the conduction-band bottom.", "Counting from the valence-band top, the study from r²SCAN's energies, in HSE06's gap of 2.3 eV, has (+1/0) at 0.26 eV; (0/−1) at 0.81 eV.", "At a charge of −1, it has 4 P at 2.70 to 2.79 Å, where Ga had 4 P at 2.36 Å, and lies 0.8 Å off the site, and one P atom has moved 1.1 Å away from the defect's site. At a charge of 0, with one unpaired electron and 64% of the atoms' spin on three P, it has 4 P at 2.71 to 2.83 Å, where Ga had 4 P at 2.36 Å, and lies 0.9 Å off the site, and 2 P atoms have moved 0.6 to 0.8 Å away from the defect's site. At a charge of +1, it has 6 P at 2.78 to 3.32 Å and 2 Ga at 3.32 Å, where Ga had 4 P at 2.36 Å, and lies 1.1 Å off the site, and one P atom has moved 1.2 Å away from the defect's site, and two P have formed a bond of 2.34 Å.", "The defect's own relaxation in DD-RSH-CAM gained 0.03 eV at +1, 0.02 eV at 0 and 0.02 eV at −1.", "At a charge of 0 the defect can capture an electron from the conduction-band bottom, which frees 1.50 eV. That relaxation includes its change of −0.10 eV from the first supercell to the larger one in r²SCAN, since that cell changed the two charges' energies unequally. Of the first supercell's 0.37 eV, 0.04 eV is the correction for the cell's size, mostly for the ions' polarisation beyond it. The motion and its forces are only those within the cell. By the forces that set off that motion, the phonons' mean energy is 27 meV. That makes the band 0.20 eV wide at half its height in the cold, and 0.29 eV at 300 K. The two states' parabolas cross 1.4 eV up, which is the classical barrier to capture without light. Any error in DD-RSH-CAM's gap passes into these energies. Stiff modes rule the phonons' mean energy, and far softer ones the atoms' motion, so that Huang–Rhys factor can't be trusted. This hybrid's light, as it's calculated here, wasn't checked against measurement."]}, "run_times": ["HSE06 single point, with a search for lower states, in our DFT code, 2 runs (54 atoms): 83 to 87 s each on 8 vCPUs (AMD EPYC).", "HSE06 relaxation, with a search for lower states, in our DFT code, 5 runs (54 atoms): 44 to 617 s each on 8 vCPUs (AMD EPYC, Intel Xeon).", "HSE06 band edges of the host in our DFT code (2 atoms): 6 s on 16 vCPUs (AMD EPYC).", "DD-RSH-CAM single point, with a search for lower states, in our DFT code, 2 runs (54 atoms): 53 to 125 s each on 8 vCPUs (AMD EPYC).", "DD-RSH-CAM relaxation, with a search for lower states, in our DFT code, 5 runs (54 atoms): 57 to 559 s each on 8 vCPUs (AMD EPYC, Intel Xeon).", "DD-RSH-CAM band edges of the host in our DFT code (2 atoms): 6 s on 16 vCPUs (AMD EPYC).", "HSE06 single point of a reference in our DFT code, 2 runs (1 to 4 atoms): 14 to 23 s each on 8 vCPUs (AMD EPYC, Intel Xeon).", "r²SCAN single point, with a search for lower states, in our DFT code, 4 runs (54 atoms): 28 to 81 s each on 8 vCPUs (AMD EPYC, Intel Xeon).", "r²SCAN single point of a reference in our DFT code, 2 runs (1 to 4 atoms): 6 s each on 8 vCPUs (AMD EPYC, Intel Xeon).", "G₀W₀ of the host in our DFT code (2 atoms): 6 s on 16 vCPUs (AMD EPYC).", "G₀W₀ of a doped supercell in our DFT code, 2 runs (54 atoms): 48 to 75 s each on 16 vCPUs (AMD EPYC, Intel Xeon)."]}